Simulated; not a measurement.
{"formula": "C12H14I2N2", "space_group": "P2_1/c", "property": "spin–orbit splittings at the band edges", "method": {"name": "r²SCAN with spin–orbit coupling", "program": "dft", "known_error": "In our tests on 11 semiconductors with no atom heavier than tellurium, r²SCAN's split-off energies were typically 5% under the measured ones (in Carrier and Wei, arXiv:cond-mat/0403409), while its gaps are usually too narrow, and its spin splittings have had only one test against measurement (Sakano et al., arXiv:1205.3005)."}, "notes": ["The bands, and so the gap, were made self-consistent with spin–orbit coupling, with no atom moved.", "The crystal has an inversion, which with time reversal keeps every level twofold, so no band's spins are split.", "Coordinates of k are in the reciprocal axes of the conventional cell.", "The remaining notes are on the crystal's structure and ground state.", "With spin–orbit coupling a gap in r²SCAN+rVV10 is usually too narrow, so it needn't be nearer the real one than the gap without."], "caution": "The crystal's structure or ground state is in some doubt; see the notes after the results.", "values": {"r²SCAN_gap_without_the_coupling_eV": 1.35, "r²SCAN_gap_with_the_coupling_eV": 1.16, "valence_top_at": "near k = (0.17, 0, 0.08)", "conduction_bottom_at": "near k = (0.46, 0.25, 0.17)", "valence_spin_splitting_meV": 0, "valence_spin_splitting_coefficient_α_eV_Å": 0, "conduction_spin_splitting_meV": 0, "conduction_spin_splitting_coefficient_α_eV_Å": 0}, "structure": {"cell": {"a": 6.159, "b": 7.868, "c": 14.256, "beta": 96.15}, "sites": [["C", "4e", 0.0899, 0.2069, 0.0288], ["C", "4e", 0.1355, 0.1703, 0.8692], ["C", "4e", 0.1724, 0.6635, 0.0908], ["C", "4e", 0.2777, 0.1169, 0.0555], ["C", "4e", 0.321, 0.0749, 0.8922], ["C", "4e", 0.399, 0.0481, 0.9868], ["H", "4e", -0.012, 0.2394, 0.579], ["H", "4e", 0.0685, 0.1954, 0.7973], ["H", "4e", 0.1185, 0.547, 0.1229], ["H", "4e", 0.2549, 0.6348, 0.0289], ["H", "4e", 0.2792, 0.732, 0.144], ["H", "4e", 0.3246, 0.1009, 0.1304], ["H", "4e", 0.4039, 0.0267, 0.8344], ["N", "4e", 0.0218, 0.2327, 0.937], ["I", "4e", 0.3317, 0.5772, 0.8229]], "relaxed_in": "r²SCAN+rVV10", "starting_structure": "a measured one from the Crystallography Open Database"}, "ground_state": {"method": "r²SCAN+rVV10", "program": "dft", "energy_above_hull_meV_per_atom": 192, "magnetic_order": "none"}, "notes_on_the_results": {"notes": ["Without the coupling, neither edge is a threefold level that lies clear of the other bands, so no split-off energy is given.", "The remaining notes are on the crystal's structure and ground state.", "In our tests on crystals of molecules, so narrow a gap in r²SCAN+rVV10 was typically 25 to 40% narrower than HSE06's, which may itself be too narrow."]}, "run_times": {"this_property": ["r²SCAN single point, 2 runs (60 atoms): 5 s (18 k-points) and 10 s (60 k-points) on 16 vCPUs (AMD EPYC).", "r²SCAN single point with band energies, 3 runs (60 atoms, 18 k-points): from 6 s (bands at 10 k-points) to 34 s (bands at 56 k-points) on 16 vCPUs, summing to 52 s.", "r²SCAN+SOC single point with band energies (60 atoms, 18 k-points, with a search for the band edges over many further k-points): 23 s on 16 vCPUs (AMD EPYC).", "Together these used 24 vCPU-minutes."]}}